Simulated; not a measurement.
{"formula": "Cu2RhSe2S", "space_group": "C2/m", "property": "orbital make-up of the electronic states", "method": {"name": "r²SCAN, with Löwdin's projections of the states", "program": "our DFT code", "known_error": "In our tests on 61 crystals, our DFT code and VASP agreed within 0.05 eV on a centre and 1 point on a share nine times in ten, but another choice of orbitals often changes a share by 10 to 60% of itself, and typically moves a centre by 0.1 eV, or by 0.3 for an early metal's d and 0.7 for a metal's p."}, "notes": ["Our DFT code projects the states on free atoms' orbitals, made orthogonal by Löwdin's method, and our own script averages over energy, so counts and shares are approximate.", "A shell's centre is the mean energy of the middle 80% of its filled states, over all its element's atoms, and its marks are the means around their 10% and 90% points. Its count includes its share of the bonds, so a formally empty shell has one too.", "Energies are from the Fermi level, and states are counted down to −12 eV, or −17 for Se 4p and S 3p. A shell may have gaps between its marks, so its centre is a mean and needn't be a level. Weight in a distant band can pull a mark far out, and the centre too.", "Densities of states are of both spins, and are converged to about 5%, except beside narrow peaks and in dips. Those at the Fermi level are averaged over about 0.1 eV, so beside a steep edge they take in its tail.", "The rest of the states lies in shells that aren't named, such as most elements' outer s, or in no orbital, as between the atoms. Most metals' empty p shells aren't projected on, so their neighbours' counts and shares take in part of that weight.", "These states are calculated without spin–orbit coupling, which would split Se 4p."], "values": {"filled_shells": {"Cu 3d": {"electrons_per_atom": 9.7, "centre_eV": -2.79, "lower_mark_eV": -4.4, "upper_mark_eV": -1.4}, "Rh 4d": {"electrons_per_atom": 8.0, "centre_eV": -2.91, "lower_mark_eV": -5.5, "upper_mark_eV": -1.0}, "Se 4p": {"electrons_per_atom": 4.5, "centre_eV": -3.86, "lower_mark_eV": -6.2, "upper_mark_eV": -0.8}, "S 3p": {"electrons_per_atom": 4.5, "centre_eV": -4.03, "lower_mark_eV": -6.0, "upper_mark_eV": -0.7}}, "states_at_the_fermi_level_per_eV_per_atom": 0.51, "mean_states_per_eV_per_atom_in_ranges_from_the_fermi_level": {"−1.5 to 0 eV": 0.72, "−0.3 to 0 eV": 0.57, "0 to 0.3 eV": 0.48, "0 to 1.5 eV": 0.39}, "shares_at_the_fermi_level_percent": {"Se 4p": 31, "S 3p": 24, "Cu 3d": 24, "Rh 4d": 18, "the rest": 3}, "states_at_the_fermi_level_per_eV_per_atom_of_its_element": {"Cu 3d": 0.36, "Rh 4d": 0.54, "Se 4p": 0.47, "S 3p": 0.74}}, "structure": {"cell": {"a": 18.042, "b": 3.65, "c": 6.683, "beta": 93.07}, "sites": [["Cu", "4i", 0.0292, 0, 0.174], ["Cu", "4i", 0.2956, 0, 0.5441], ["Rh", "4i", 0.3428, 0, 0.9457], ["Se", "4i", 0.2445, 0, 0.2073], ["Se", "4i", 0.4229, 0, 0.6377], ["S", "4i", 0.0961, 0, 0.8899]], "relaxed_in": "r²SCAN", "starting_structure": "a calculated one from the Open Quantum Materials Database"}, "ground_state": {"method": "r²SCAN", "program": "our DFT code", "energy_above_hull_meV_per_atom": 107, "magnetic_order": "none"}, "notes_on_the_results": {"notes": ["Within 1.5 eV of the Fermi level the density of states, per eV and atom and averaged over about 0.1 eV, is highest (1.08) at the lower end of that range. Within 1.5 eV of the Fermi level it is lowest (0.087) at +0.50 eV."]}, "run_times": {"this_property": ["Our DFT code, r²SCAN single point with density of states (12 atoms, 600 k-points, 3,240-point k-mesh for the density of states): 2.8 min on 16 vCPUs (Intel Xeon)."]}}